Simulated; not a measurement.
{"material": "TaSn₂ on Si(110)", "family": "metallic compounds on silicon and germanium", "design": {"semiconductor": "Si", "face": "(110)", "contact": "TaSn2"}, "name": "TaSn₂ on Si(110)", "semiconductor": "Si", "semiconductor_face": "(110)", "contact": "TaSn2", "contact_structure": "relaxed from COD 1527604", "contact_space_group": "Fddd", "spin": "none, so any magnetic order is left out", "terminating_element": null, "segregated_element": null, "method": "Periodic cells of alternating semiconductor and contact, each with two interfaces and its own orientation of the contact, which takes the strain. The learned potential PET-MAD chose each cell's endings and arrangement. Our DFT code then relaxed all but the semiconductor's middle in r²SCAN (PAW, 480 eV). A barrier joins r²SCAN's Fermi level to the bulk's HSE06 band edges through the electrostatic potential in that middle, with spin–orbit coupling in the valence edge. It and the interface energy are means of the cell's two interfaces. The interface energy is against the bulk semiconductor and the strained contact, whose strain energy is the learned potential's, at the chemical potentials given, which are in the middle of any range that is left free, and against the pure element for any added atoms. That with no reservoir has each cell at the potentials that favour it least, of those that the two crystals allow. A relaxation has settled once its forces are under 0.12 eV/Å and the next step promises under 0.03 eV, or once they are under 0.35 eV/Å and two steps have gained under 0.03 eV.", "check_against_measurements": {"summary": "This method failed its comparison with measurements on such contacts. Against published barriers of 12 compound contacts on Si and Ge, half of them sputtered nitrides and most with one reading, it was 0.30 eV off (root mean square). The difference between two contacts was 0.36 eV off, which is worse than the 0.26 eV of predicting none, and had the right sign in only 7 of 18 pairs that differ by 0.2 eV or more. Three of the nitrides, including the worst miss, had an amorphous layer at the interface, which the calculation lacks, but it fails without them too. SiGe and interface energies are unchecked. So these values are this method's, and aren't known to be a real contact's.", "properties": {}}, "notes": ["every interface is clean and at 0 K; the search lets the outer 3 to 4 Å of each crystal mix, which for a reactive metal can take up most or all of the contact, as that may be only 11 Å thick", "the search is short and can miss the lowest arrangement, and the barriers have no image lowering or band bending", "the k-mesh is shifted to leave out the zone's centre, so states at a band's very edge aren't sampled; a negative barrier means that the Fermi level lies in the band, and its size is rough", "VASP supplied the band edges' small steps from the k-mesh to the true extrema, and the spin–orbit shift"], "electron_barrier_eV": 0.58, "hole_barrier_eV": 0.54, "hse06_band_gap_eV": 1.12, "interface_energy_J_per_m2": 0.95, "interface_energy_with_no_reservoir_J_per_m2": 0.97, "values_are": "means over the cells", "cells_without_a_result": 0, "barrier_standard_error_eV": 0.07, "barrier_standard_error_is": "from the 0.14 eV by which such a contact's cells usually scatter", "chemical_potentials_against_the_elements_eV": {"Si": 0.0, "Ta": -0.11, "Sn": -0.06}, "cells": [{"contact_face": "(001)", "contact_strains_percent": [-2.0, -4.1], "area_angstrom2": 104.6, "formula": "Si137Sn40Ta26", "electron_barrier_eV": 0.74, "hole_barrier_eV": 0.38, "interface_energy_J_per_m2": 0.95, "rough_electron_barriers_at_the_semiconductors_upper_and_lower_faces_from_the_field_in_its_middle_eV": [0.83, 0.66], "k_mesh": [6, 2, 1], "largest_force_eV_per_angstrom": 0.116, "relaxation_settled": true, "thickest_mixed_layer_angstrom": 1.5, "contact_atoms": 66, "contact_atoms_over_3.6_angstrom_from_the_semiconductors": 34, "structure_from_the_learned_potential": {"lattice_angstrom": [[0.0, 5.44, 0.0], [-19.232, 0.0, 0.0], [0.514, -1.528, 39.22]], "species": ["Sn", "Sn", "Sn", "Sn", "Ta", "Ta", "Ta", "Ta", "Ta", "Ta", "Ta", "Ta", "Sn", "Sn", "Sn", "Sn", "Ta", "Si", "Si", "Si", "Si", "Si", "Si", "Si", "Si", "Si", "Si", "Si", "Si", "Si", "Si", "Si", "Si", "Si", "Si", "Si", "Si", "Si", "Si", "Si", "Si", "Si", "Si", "Si", "Si", "Si", "Si", "Si", "Si", "Si", "Si", "Si", "Si", "Si", "Si", "Si", "Si", "Si", "Si", "Si", "Si", "Si", "Si", "Si", "Si", "Si", "Si", "Si", "Si", "Si", "Si", "Si", "Si", "Si", "Si", "Si", "Si", "Si", "Si", "Si", "Si", "Si", "Si", "Si", "Si", "Si", "Si", "Si", "Si", "Si", "Si", "Si", "Si", "Si", "Si", "Si", "Si", "Si", "Si", "Si", "Si", "Si", "Si", "Si", "Si", "Si", "Si", "Si", "Si", "Si", "Si", "Si", "Si", "Si", "Si", "Si", "Si", "Si", "Si", "Si", "Si", "Si", "Si", "Si", "Si", "Si", "Si", "Si", "Si", "Si", "Si", "Si", "Si", "Si", "Si", "Si", "Si", "Si", "Si", "Si", "Si", "Si", "Si", "Si", "Si", "Si", "Ta", "Si", "Si", "Si", "Si", "Si", "Si", "Si", "Si", "Sn", "Sn", "Sn", "Sn", "Ta", "Ta", "Ta", "Ta", "Ta", "Ta", "Ta", "Ta", "Sn", "Sn", "Sn", "Sn", "Sn", "Sn", "Sn", "Sn", "Sn", "Sn", "Sn", "Sn", "Sn", "Sn", "Sn", "Sn", "Ta", "Ta", "Ta", "Ta", "Ta", "Ta", "Ta", "Ta", "Sn", "Sn", "Sn", "Sn", "Sn", "Sn", "Sn", "Sn", "Sn", "Sn", "Sn", "Sn"], "cartesian_positions_angstrom": [[-18.273, 3.575, -16.852], [-13.474, 0.833, -16.737], [-3.813, 0.912, -16.648], [-8.789, 3.621, -16.565], [-1.366, 2.189, -15.67], [-15.93, 4.896, -15.699], [-8.719, 0.856, -15.62], [-18.232, 0.863, -15.617], [-13.481, 3.585, -15.601], [-3.788, 3.626, -15.548], [-11.153, 2.103, -15.515], [-6.189, 5.149, -15.481], [-6.4, 2.498, -14.988], [-15.775, 2.203, -14.953], [-1.33, 4.855, -14.902], [-11.21, 4.803, -14.255], [-18.189, 3.449, -13.931], [-13.135, 1.786, -13.624], [-2.927, 1.939, -13.589], [-14.378, 5.151, -13.585], [-4.062, 5.27, -13.483], [-9.649, 1.674, -13.434], [-7.923, 5.196, -13.394], [-16.915, 0.268, -13.268], [-0.488, 1.436, -13.191], [-6.019, 0.964, -12.949], [-0.277, 4.561, -11.986], [-16.953, 2.428, -11.902], [-15.133, 4.012, -11.596], [-11.415, 4.178, -11.578], [-2.039, 2.905, -11.56], [-13.217, 2.715, -11.476], [-4.009, 4.136, -11.442], [-7.802, 3.976, -11.428], [-5.851, 2.698, -11.395], [-9.684, 2.654, -11.346], [0.001, 0.067, -9.788], [-17.264, 1.378, -9.769], [-15.356, 5.406, -9.69], [-1.92, 1.455, -9.677], [-13.413, 1.319, -9.611], [-11.514, 5.405, -9.582], [-3.86, 0.081, -9.565], [-7.701, 5.408, -9.544], [-5.809, 1.366, -9.484], [-9.618, 1.3, -9.474], [-19.215, 4.124, -7.819], [-17.303, 2.726, -7.796], [-15.376, 4.08, -7.736], [-1.904, 2.756, -7.717], [-13.472, 2.689, -7.692], [-3.827, 4.114, -7.676], [-11.548, 4.038, -7.673], [-7.696, 4.068, -7.625], [-9.614, 2.714, -7.618], [-5.76, 2.756, -7.611], [-13.476, 1.346, -5.763], [-9.625, 1.339, -5.732], [-5.753, 1.354, -5.738], [-1.894, 1.379, -5.79], [-17.313, 1.383, -5.819], [-11.553, -0.01, -5.767], [-7.689, 0.015, -5.739], [-3.82, 0.018, -5.752], [0.015, -0.009, -5.818], [-15.403, -0.009, -5.789], [-11.539, 4.08, -3.846], [-7.693, 4.08, -3.846], [-3.846, 4.08, -3.846], [0.0, 4.08, -3.846], [-15.386, 4.08, -3.846], [-9.616, 2.72, -3.846], [-5.77, 2.72, -3.846], [-1.923, 2.72, -3.846], [-17.309, 2.72, -3.846], [-13.462, 2.72, -3.846], [-9.616, 1.36, -1.923], [-5.77, 1.36, -1.923], [-1.923, 1.36, -1.923], [-17.309, 1.36, -1.923], [-13.462, 1.36, -1.923], [-7.693, 0.0, -1.923], [-3.846, 0.0, -1.923], [-19.232, 0.0, -1.923], [-15.386, 0.0, -1.923], [-11.539, 0.0, -1.923], [-7.693, 4.08, 0.0], [-3.846, 4.08, 0.0], [0.0, 4.08, 0.0], [-15.386, 4.08, 0.0], [-11.539, 4.08, 0.0], [-5.77, 2.72, 0.0], [-1.923, 2.72, 0.0], [-17.309, 2.72, 0.0], [-13.462, 2.72, 0.0], [-9.616, 2.72, 0.0], [-5.77, 1.36, 1.923], [-1.923, 1.36, 1.923], [-17.309, 1.36, 1.923], [-13.462, 1.36, 1.923], [-9.616, 1.36, 1.923], [-3.846, 0.0, 1.923], [-19.232, 0.0, 1.923], [-15.386, 0.0, 1.923], [-11.539, 0.0, 1.923], [-7.693, 0.0, 1.923], [-3.846, 4.08, 3.846], [0.0, 4.08, 3.846], [-15.386, 4.08, 3.846], [-11.539, 4.08, 3.846], [-7.693, 4.08, 3.846], [-1.923, 2.72, 3.846], [-17.309, 2.72, 3.846], [-13.462, 2.72, 3.846], [-9.616, 2.72, 3.846], [-5.77, 2.72, 3.846], [-1.921, 1.368, 5.806], [-17.33, 1.367, 5.794], [-13.485, 1.345, 5.765], [-9.603, 1.343, 5.738], [-5.754, 1.364, 5.769], [-0.011, -0.01, 5.788], [-15.412, -0.009, 5.773], [-11.549, 0.015, 5.739], [-7.672, 0.005, 5.772], [-3.838, -0.004, 5.776], [-9.595, 2.768, 7.592], [-11.556, 4.03, 7.593], [-3.86, 4.077, 7.71], [-19.247, 4.106, 7.75], [-13.468, 2.706, 7.69], [-5.783, 2.712, 7.7], [-7.68, 4.085, 7.703], [-15.382, 4.054, 7.685], [-1.935, 2.711, 7.783], [-17.332, 2.712, 7.755], [-9.63, 1.356, 9.415], [-11.512, 0.006, 9.414], [-3.913, 5.468, 9.614], [-15.255, -0.003, 9.574], [-5.898, 1.348, 9.621], [-0.046, 5.429, 9.743], [-13.37, 1.403, 9.638], [-7.784, 5.384, 9.659], [-1.979, 1.526, 9.876], [-17.233, 1.328, 9.688], [-1.92, 4.102, 11.096], [-19.126, 2.501, 11.502], [-4.721, 4.485, 11.68], [-15.04, 4.381, 11.662], [-6.109, 2.487, 11.669], [-16.347, 2.324, 11.687], [-11.187, 5.069, 11.699], [-9.909, 1.755, 11.704], [-0.872, 0.466, 12.573], [-13.014, 1.997, 12.274], [-8.099, 4.837, 12.316], [-3.386, 2.19, 12.788], [-17.606, 4.608, 13.137], [-5.669, 0.716, 13.62], [-10.542, 3.413, 13.545], [-8.049, 2.148, 13.558], [-13.04, 4.684, 13.544], [-15.396, 0.713, 13.632], [-0.95, 3.437, 13.743], [-3.209, 4.924, 13.771], [-17.916, 1.925, 13.793], [-10.541, 0.695, 14.606], [-5.665, 3.463, 14.723], [-15.335, 3.363, 14.771], [-0.987, 0.737, 15.194], [-7.352, 0.717, 16.082], [-2.579, 3.453, 16.224], [-16.91, 0.651, 16.193], [-12.121, 3.372, 16.052], [-4.205, 0.785, 16.199], [-18.555, 3.415, 16.233], [-13.715, 0.679, 16.063], [-8.941, 3.451, 16.073], [-10.534, 0.694, 17.656], [-5.764, 3.452, 17.731], [-0.961, 0.695, 18.027], [-15.323, 3.408, 17.709], [-8.159, 4.795, 18.57], [-3.374, 2.099, 18.661], [-17.738, 4.76, 18.626], [-12.927, 2.036, 18.538], [-5.773, 0.739, 18.714], [-0.946, 3.423, 18.734], [-15.322, 0.677, 18.646], [-10.54, 3.408, 18.633], [-8.17, 2.07, 19.58], [-3.395, 4.799, 19.606], [-17.714, 2.055, 19.447], [-12.924, 4.76, 19.493], [-6.584, 4.812, 21.142], [-1.75, 2.087, 21.159], [-16.142, 4.767, 21.088], [-11.353, 2.046, 21.129], [-9.782, 4.761, 21.12], [-4.94, 2.147, 21.174], [-19.316, 4.739, 21.131], [-14.511, 2.019, 21.071]]}, "structure_relaxed_in_r2scan": {"lattice_angstrom": [[0.0, 5.44, 0.0], [-19.232, 0.0, 0.0], [0.502, -1.512, 39.219]], "species": ["Sn", "Sn", "Sn", "Sn", "Ta", "Ta", "Ta", "Ta", "Ta", "Ta", "Ta", "Ta", "Sn", "Sn", "Sn", "Sn", "Ta", "Si", "Si", "Si", "Si", "Si", "Si", "Si", "Si", "Si", "Si", "Si", "Si", "Si", "Si", "Si", "Si", "Si", "Si", "Si", "Si", "Si", "Si", "Si", "Si", "Si", "Si", "Si", "Si", "Si", "Si", "Si", "Si", "Si", "Si", "Si", "Si", "Si", "Si", "Si", "Si", "Si", "Si", "Si", "Si", "Si", "Si", "Si", "Si", "Si", "Si", "Si", "Si", "Si", "Si", "Si", "Si", "Si", "Si", "Si", "Si", "Si", "Si", "Si", "Si", "Si", "Si", "Si", "Si", "Si", "Si", "Si", "Si", "Si", "Si", "Si", "Si", "Si", "Si", "Si", "Si", "Si", "Si", "Si", "Si", "Si", "Si", "Si", "Si", "Si", "Si", "Si", "Si", "Si", "Si", "Si", "Si", "Si", "Si", "Si", "Si", "Si", "Si", "Si", "Si", "Si", "Si", "Si", "Si", "Si", "Si", "Si", "Si", "Si", "Si", "Si", "Si", "Si", "Si", "Si", "Si", "Si", "Si", "Si", "Si", "Si", "Si", "Si", "Si", "Si", "Ta", "Si", "Si", "Si", "Si", "Si", "Si", "Si", "Si", "Sn", "Sn", "Sn", "Sn", "Ta", "Ta", "Ta", "Ta", "Ta", "Ta", "Ta", "Ta", "Sn", "Sn", "Sn", "Sn", "Sn", "Sn", "Sn", "Sn", "Sn", "Sn", "Sn", "Sn", "Sn", "Sn", "Sn", "Sn", "Ta", "Ta", "Ta", "Ta", "Ta", "Ta", "Ta", "Ta", "Sn", "Sn", "Sn", "Sn", "Sn", "Sn", "Sn", "Sn", "Sn", "Sn", "Sn", "Sn"], "cartesian_positions_angstrom": [[-18.257, 3.555, -16.81], [-13.453, 0.776, -16.703], [-3.807, 0.922, -16.598], [-8.795, 3.61, -16.55], [-1.335, 2.227, -15.67], [-15.925, 4.863, -15.708], [-8.72, 0.846, -15.603], [-18.23, 0.842, -15.633], [-13.504, 3.525, -15.611], [-3.78, 3.631, -15.545], [-11.164, 2.097, -15.517], [-6.179, 5.149, -15.449], [-6.409, 2.505, -14.923], [-15.789, 2.153, -14.944], [-1.352, 4.903, -14.888], [-11.234, 4.794, -14.261], [-18.198, 3.478, -13.916], [-13.105, 1.794, -13.616], [-2.943, 1.97, -13.592], [-14.328, 5.128, -13.606], [-4.013, 5.254, -13.504], [-9.671, 1.748, -13.455], [-7.929, 5.182, -13.394], [-16.895, 0.25, -13.246], [-0.485, 1.466, -13.169], [-5.99, 0.853, -12.885], [-0.319, 4.528, -11.97], [-16.922, 2.437, -11.924], [-15.093, 4.004, -11.595], [-11.397, 4.191, -11.568], [-2.1, 2.922, -11.539], [-13.182, 2.717, -11.466], [-4.055, 4.163, -11.433], [-7.833, 3.958, -11.431], [-5.878, 2.701, -11.428], [-9.702, 2.636, -11.319], [-0.009, 0.06, -9.807], [-17.259, 1.38, -9.798], [-15.352, 5.405, -9.701], [-1.936, 1.446, -9.679], [-13.411, 1.319, -9.606], [-11.524, 5.394, -9.566], [-3.888, 0.093, -9.556], [-7.71, 5.396, -9.55], [-5.832, 1.376, -9.497], [-9.63, 1.28, -9.457], [-19.219, 4.125, -7.825], [-17.307, 2.723, -7.814], [-15.382, 4.08, -7.741], [-1.909, 2.756, -7.725], [-13.48, 2.688, -7.692], [-3.837, 4.109, -7.678], [-11.554, 4.027, -7.668], [-7.706, 4.074, -7.621], [-9.615, 2.711, -7.614], [-5.776, 2.76, -7.618], [-13.482, 1.348, -5.764], [-9.631, 1.338, -5.73], [-5.757, 1.356, -5.744], [-1.896, 1.379, -5.794], [-17.312, 1.387, -5.827], [-11.559, -0.013, -5.77], [-7.693, 0.018, -5.738], [-3.823, 0.017, -5.757], [0.018, -0.007, -5.823], [-15.405, -0.011, -5.794], [-11.539, 4.08, -3.846], [-7.693, 4.08, -3.846], [-3.846, 4.08, -3.846], [0.0, 4.08, -3.846], [-15.386, 4.08, -3.846], [-9.616, 2.72, -3.846], [-5.77, 2.72, -3.846], [-1.923, 2.72, -3.846], [-17.309, 2.72, -3.846], [-13.462, 2.72, -3.846], [-9.616, 1.36, -1.923], [-5.77, 1.36, -1.923], [-1.923, 1.36, -1.923], [-17.309, 1.36, -1.923], [-13.462, 1.36, -1.923], [-7.693, 0.0, -1.923], [-3.846, 0.0, -1.923], [-19.232, 0.0, -1.923], [-15.386, 0.0, -1.923], [-11.539, 0.0, -1.923], [-7.693, 4.08, 0.0], [-3.846, 4.08, 0.0], [0.0, 4.08, 0.0], [-15.386, 4.08, 0.0], [-11.539, 4.08, 0.0], [-5.77, 2.72, 0.0], [-1.923, 2.72, 0.0], [-17.309, 2.72, 0.0], [-13.462, 2.72, 0.0], [-9.616, 2.72, 0.0], [-5.77, 1.36, 1.923], [-1.923, 1.36, 1.923], [-17.309, 1.36, 1.923], [-13.462, 1.36, 1.923], [-9.616, 1.36, 1.923], [-3.846, 0.0, 1.923], [-19.232, 0.0, 1.923], [-15.386, 0.0, 1.923], [-11.539, 0.0, 1.923], [-7.693, 0.0, 1.923], [-3.846, 4.08, 3.846], [0.0, 4.08, 3.846], [-15.386, 4.08, 3.846], [-11.539, 4.08, 3.846], [-7.693, 4.08, 3.846], [-1.923, 2.72, 3.846], [-17.309, 2.72, 3.846], [-13.462, 2.72, 3.846], [-9.616, 2.72, 3.846], [-5.77, 2.72, 3.846], [-1.914, 1.353, 5.807], [-17.312, 1.357, 5.79], [-13.473, 1.337, 5.76], [-9.601, 1.344, 5.738], [-5.75, 1.365, 5.771], [0.006, -0.021, 5.785], [-15.396, -0.017, 5.77], [-11.539, 0.011, 5.736], [-7.669, 0.008, 5.772], [-3.834, -0.012, 5.789], [-9.59, 2.768, 7.588], [-11.547, 4.03, 7.587], [-3.85, 4.068, 7.735], [-19.21, 4.075, 7.732], [-13.446, 2.693, 7.675], [-5.789, 2.714, 7.7], [-7.683, 4.093, 7.697], [-15.353, 4.038, 7.674], [-1.919, 2.694, 7.782], [-17.294, 2.686, 7.751], [-9.623, 1.374, 9.417], [-11.509, -0.01, 9.416], [-3.931, 5.465, 9.656], [-15.23, -0.028, 9.557], [-5.908, 1.366, 9.621], [-0.02, 5.394, 9.7], [-13.359, 1.416, 9.632], [-7.785, 5.377, 9.657], [-1.909, 1.516, 9.919], [-17.192, 1.298, 9.683], [-1.934, 4.223, 11.113], [-19.241, 2.544, 11.502], [-4.792, 4.529, 11.735], [-14.994, 4.391, 11.659], [-6.142, 2.49, 11.678], [-16.275, 2.289, 11.684], [-11.162, 5.036, 11.685], [-9.931, 1.805, 11.688], [-0.873, 0.509, 12.594], [-12.996, 2.017, 12.27], [-8.134, 4.835, 12.316], [-3.408, 2.224, 12.784], [-17.585, 4.605, 13.007], [-5.687, 0.755, 13.654], [-10.559, 3.416, 13.576], [-8.073, 2.136, 13.563], [-13.034, 4.72, 13.548], [-15.411, 0.704, 13.638], [-0.975, 3.479, 13.769], [-3.237, 4.939, 13.797], [-17.935, 1.937, 13.746], [-10.552, 0.7, 14.552], [-5.723, 3.491, 14.684], [-15.333, 3.366, 14.707], [-1.002, 0.775, 15.16], [-7.364, 0.74, 16.122], [-2.619, 3.489, 16.276], [-16.935, 0.687, 16.186], [-12.122, 3.407, 16.063], [-4.213, 0.784, 16.234], [-18.572, 3.423, 16.23], [-13.723, 0.67, 16.076], [-8.952, 3.45, 16.08], [-10.539, 0.699, 17.64], [-5.777, 3.446, 17.728], [-0.967, 0.716, 17.98], [-15.336, 3.43, 17.656], [-8.166, 4.792, 18.573], [-3.387, 2.108, 18.67], [-17.75, 4.776, 18.609], [-12.932, 2.053, 18.522], [-5.783, 0.735, 18.75], [-0.957, 3.442, 18.738], [-15.336, 0.7, 18.641], [-10.549, 3.413, 18.655], [-8.184, 2.068, 19.595], [-3.388, 4.816, 19.663], [-17.731, 2.073, 19.516], [-12.943, 4.769, 19.532], [-6.587, 4.832, 21.17], [-1.761, 2.092, 21.146], [-16.131, 4.749, 21.051], [-11.353, 2.026, 21.122], [-9.804, 4.756, 21.14], [-4.94, 2.167, 21.186], [-19.352, 4.797, 21.108], [-14.518, 2.025, 21.052]]}}, {"contact_face": "(001)", "contact_strains_percent": [-2.1, -4.0], "area_angstrom2": 104.6, "formula": "Si129Sn64Ta33", "electron_barrier_eV": 0.62, "hole_barrier_eV": 0.5, "interface_energy_J_per_m2": 1.03, "k_mesh": [6, 2, 1], "largest_force_eV_per_angstrom": 0.067, "relaxation_settled": true, "thickest_mixed_layer_angstrom": 1.5, "contact_atoms": 97, "contact_atoms_over_3.6_angstrom_from_the_semiconductors": 71, "structure_from_the_learned_potential": {"lattice_angstrom": [[0.0, 5.44, 0.0], [-19.232, 0.0, 0.0], [-6.279, -0.288, 44.813]], "species": ["Ta", "Ta", "Ta", "Ta", "Ta", "Ta", "Ta", "Ta", "Sn", "Sn", "Sn", "Sn", "Sn", "Sn", "Sn", "Sn", "Sn", "Sn", "Sn", "Sn", "Si", "Si", "Si", "Si", "Si", "Si", "Si", "Si", "Si", "Si", "Si", "Si", "Si", "Si", "Si", "Si", "Si", "Si", "Si", "Si", "Si", "Si", "Si", "Si", "Si", "Si", "Si", "Si", "Si", "Si", "Si", "Si", "Si", "Si", "Si", "Si", "Si", "Si", "Si", "Si", "Si", "Si", "Si", "Si", "Si", "Si", "Si", "Si", "Si", "Si", "Si", "Si", "Si", "Si", "Si", "Si", "Si", "Si", "Si", "Si", "Si", "Si", "Si", "Si", "Si", "Si", "Si", "Si", "Si", "Si", "Si", "Si", "Si", "Si", "Si", "Si", "Si", "Si", "Si", "Si", "Si", "Si", "Si", "Si", "Si", "Si", "Si", "Si", "Si", "Si", "Si", "Si", "Si", "Si", "Si", "Si", "Si", "Si", "Si", "Si", "Si", "Si", "Si", "Si", "Si", "Si", "Si", "Si", "Si", "Si", "Si", "Si", "Si", "Si", "Si", "Si", "Si", "Si", "Si", "Si", "Ta", "Si", "Si", "Si", "Si", "Si", "Si", "Si", "Si", "Si", "Sn", "Sn", "Sn", "Sn", "Ta", "Ta", "Ta", "Ta", "Ta", "Ta", "Ta", "Ta", "Sn", "Sn", "Sn", "Sn", "Sn", "Sn", "Sn", "Sn", "Sn", "Sn", "Sn", "Sn", "Sn", "Sn", "Sn", "Sn", "Ta", "Ta", "Ta", "Ta", "Ta", "Ta", "Ta", "Ta", "Sn", "Sn", "Sn", "Sn", "Sn", "Sn", "Sn", "Sn", "Sn", "Sn", "Sn", "Sn", "Sn", "Sn", "Sn", "Sn", "Ta", "Ta", "Ta", "Ta", "Ta", "Ta", "Ta", "Ta", "Sn", "Sn", "Sn", "Sn", "Sn", "Sn", "Sn", "Sn", "Sn", "Sn", "Sn", "Sn", "Sn", "Sn", "Sn", "Sn"], "cartesian_positions_angstrom": [[-1.454, 0.677, -16.297], [-6.198, 3.394, -16.282], [-6.185, 0.672, -16.259], [-15.852, 3.464, -16.175], [-11.011, 0.741, -16.187], [-1.449, 3.398, -16.221], [-11.017, 3.459, -16.136], [-15.859, 0.748, -16.122], [-8.606, 4.76, -15.619], [-18.268, 4.766, -15.599], [-3.823, 2.045, -15.585], [-13.436, 2.169, -15.365], [-16.952, 2.014, -13.833], [-9.957, 2.013, -13.834], [-7.015, 1.962, -13.818], [-14.891, 4.988, -13.749], [-0.665, 1.949, -13.792], [-11.954, 4.969, -13.76], [-1.928, 4.768, -13.683], [-5.777, 4.768, -13.682], [-3.839, 3.956, -11.728], [-13.452, 2.57, -11.646], [-0.076, 4.186, -11.575], [-7.599, 4.17, -11.574], [-5.832, 2.617, -11.493], [-1.839, 2.628, -11.481], [-17.274, 2.919, -11.458], [-9.631, 2.903, -11.451], [-15.252, 4.065, -11.377], [-11.645, 4.058, -11.374], [-3.838, 5.323, -9.73], [-17.305, 1.402, -9.642], [-9.602, 1.392, -9.634], [-19.214, 0.026, -9.627], [-7.694, 0.019, -9.628], [-13.453, 1.437, -9.598], [-1.944, 1.273, -9.603], [-5.732, 1.27, -9.606], [-15.352, 0.083, -9.564], [-11.557, 0.078, -9.563], [-5.756, 2.69, -7.713], [-1.924, 2.692, -7.711], [-3.84, 4.046, -7.733], [-0.001, 4.074, -7.714], [-7.678, 4.07, -7.715], [-17.303, 2.734, -7.692], [-9.61, 2.731, -7.69], [-15.391, 4.116, -7.674], [-11.521, 4.113, -7.672], [-13.457, 2.775, -7.673], [-13.459, 1.379, -5.772], [-9.603, 1.362, -5.77], [-5.762, 1.353, -5.772], [-1.923, 1.353, -5.771], [-17.314, 1.363, -5.771], [-11.534, 0.02, -5.752], [-7.683, -0.009, -5.78], [-3.844, -0.015, -5.796], [-0.003, -0.008, -5.779], [-15.385, 0.02, -5.752], [-11.539, 4.08, -3.846], [-7.693, 4.08, -3.846], [-3.846, 4.08, -3.846], [0.0, 4.08, -3.846], [-15.386, 4.08, -3.846], [-9.616, 2.72, -3.846], [-5.77, 2.72, -3.846], [-1.923, 2.72, -3.846], [-17.309, 2.72, -3.846], [-13.462, 2.72, -3.846], [-9.616, 1.36, -1.923], [-5.77, 1.36, -1.923], [-1.923, 1.36, -1.923], [-17.309, 1.36, -1.923], [-13.462, 1.36, -1.923], [-7.693, 0.0, -1.923], [-3.846, 0.0, -1.923], [-19.232, 0.0, -1.923], [-15.386, 0.0, -1.923], [-11.539, 0.0, -1.923], [-7.693, 4.08, 0.0], [-3.846, 4.08, 0.0], [0.0, 4.08, 0.0], [-15.386, 4.08, 0.0], [-11.539, 4.08, 0.0], [-5.77, 2.72, 0.0], [-1.923, 2.72, 0.0], [-17.309, 2.72, 0.0], [-13.462, 2.72, 0.0], [-9.616, 2.72, 0.0], [-5.77, 1.36, 1.923], [-1.923, 1.36, 1.923], [-17.309, 1.36, 1.923], [-13.462, 1.36, 1.923], [-9.616, 1.36, 1.923], [-3.846, 0.0, 1.923], [-19.232, 0.0, 1.923], [-15.386, 0.0, 1.923], [-11.539, 0.0, 1.923], [-7.693, 0.0, 1.923], [-3.846, 4.08, 3.846], [0.0, 4.08, 3.846], [-15.386, 4.08, 3.846], [-11.539, 4.08, 3.846], [-7.693, 4.08, 3.846], [-1.923, 2.72, 3.846], [-17.309, 2.72, 3.846], [-13.462, 2.72, 3.846], [-9.616, 2.72, 3.846], [-5.77, 2.72, 3.846], [-1.927, 1.358, 5.788], [-17.334, 1.362, 5.778], [-13.468, 1.348, 5.737], [-9.607, 1.35, 5.74], [-5.751, 1.354, 5.778], [-0.019, -0.025, 5.808], [-15.407, 0.013, 5.769], [-11.537, 0.011, 5.75], [-7.678, -0.003, 5.77], [-3.836, -0.024, 5.818], [-13.479, 2.767, 7.593], [-9.628, 2.732, 7.631], [-5.757, 2.706, 7.714], [-15.397, 4.08, 7.685], [-7.689, 4.063, 7.686], [-17.308, 2.723, 7.704], [-11.551, 4.098, 7.668], [-3.829, 4.068, 7.802], [-0.024, 4.052, 7.766], [-1.929, 2.644, 7.77], [-13.552, 1.392, 9.453], [-5.748, 1.303, 9.618], [-9.638, 1.342, 9.519], [-17.225, 1.32, 9.582], [-11.635, 0.09, 9.551], [-7.707, -0.017, 9.62], [-15.354, 5.357, 9.651], [-1.939, 1.298, 9.757], [-19.148, 5.404, 9.716], [-3.855, 5.175, 9.944], [-3.822, 2.492, 11.17], [-9.819, 3.07, 11.064], [-11.744, 4.255, 11.493], [-13.487, 2.439, 11.514], [-7.861, 4.191, 11.604], [-1.849, 4.095, 11.641], [-6.574, 2.142, 11.736], [-17.089, 2.259, 11.728], [-18.355, 4.346, 11.735], [-2.797, 0.71, 12.668], [-15.169, 4.663, 12.29], [-5.206, 4.404, 12.912], [-0.323, 2.008, 13.275], [-10.176, 1.515, 13.119], [-9.988, 4.287, 13.539], [-15.01, 1.936, 13.544], [-5.125, 1.651, 13.82], [-7.574, 0.348, 13.716], [-17.369, 0.479, 13.749], [-12.527, 3.143, 13.75], [-0.634, 4.689, 13.873], [-2.857, 3.134, 13.91], [-12.637, 0.387, 14.601], [-7.572, 3.074, 14.768], [-17.267, 3.254, 14.879], [-2.926, 0.402, 15.308], [-9.244, 0.325, 16.155], [-4.5, 3.105, 16.32], [-18.855, 0.484, 16.344], [-14.142, 3.168, 16.138], [-10.906, 3.122, 16.154], [-6.096, 0.349, 16.276], [-1.254, 3.185, 16.37], [-15.678, 0.471, 16.131], [-12.496, 0.421, 17.722], [-7.686, 3.107, 17.786], [-2.873, 0.429, 18.158], [-17.312, 3.168, 17.846], [-10.094, 1.752, 18.581], [-5.306, 4.474, 18.732], [-0.447, 1.809, 18.774], [-14.892, 4.522, 18.608], [-10.098, 4.471, 18.686], [-5.318, 1.757, 18.819], [-0.449, 4.526, 18.857], [-14.894, 1.802, 18.696], [-12.493, 3.134, 19.565], [-7.724, 0.39, 19.622], [-2.886, 3.141, 19.744], [-17.26, 0.442, 19.658], [-10.907, 0.414, 21.121], [-6.104, 3.139, 21.218], [-1.249, 0.425, 21.284], [-15.697, 3.153, 21.168], [-9.301, 3.116, 21.138], [-4.513, 0.425, 21.26], [-18.892, 3.15, 21.26], [-14.099, 0.418, 21.14], [-7.7, 0.404, 22.716], [-2.875, 3.145, 22.788], [-17.296, 0.433, 22.76], [-12.501, 3.135, 22.665], [-7.698, 3.127, 23.59], [-2.878, 0.426, 23.665], [-17.3, 3.15, 23.64], [-12.501, 0.414, 23.555], [-10.103, 1.769, 23.645], [-5.29, 4.498, 23.725], [-0.469, 1.789, 23.764], [-14.896, 4.496, 23.68], [-10.103, 4.488, 24.518], [-5.292, 1.78, 24.592], [-0.469, 4.51, 24.638], [-14.896, 1.775, 24.558], [-6.911, 4.484, 26.087], [-2.079, 1.801, 26.18], [-16.518, 4.527, 26.123], [-11.703, 1.767, 26.051], [-8.498, 1.756, 26.062], [-3.666, 4.506, 26.148], [-18.104, 1.81, 26.172], [-13.284, 4.476, 26.066], [-10.1, 4.464, 27.584], [-5.307, 1.776, 27.601], [-0.483, 4.54, 27.669], [-14.89, 1.769, 27.577]]}, "structure_relaxed_in_r2scan": {"lattice_angstrom": [[0.0, 5.44, 0.0], [-19.232, 0.0, 0.0], [-6.257, -0.244, 44.771]], "species": ["Ta", "Ta", "Ta", "Ta", "Ta", "Ta", "Ta", "Ta", "Sn", "Sn", "Sn", "Sn", "Sn", "Sn", "Sn", "Sn", "Sn", "Sn", "Sn", "Sn", "Si", "Si", "Si", "Si", "Si", "Si", "Si", "Si", "Si", "Si", "Si", "Si", "Si", "Si", "Si", "Si", "Si", "Si", "Si", "Si", "Si", "Si", "Si", "Si", "Si", "Si", "Si", "Si", "Si", "Si", "Si", "Si", "Si", "Si", "Si", "Si", "Si", "Si", "Si", "Si", "Si", "Si", "Si", "Si", "Si", "Si", "Si", "Si", "Si", "Si", "Si", "Si", "Si", "Si", "Si", "Si", "Si", "Si", "Si", "Si", "Si", "Si", "Si", "Si", "Si", "Si", "Si", "Si", "Si", "Si", "Si", "Si", "Si", "Si", "Si", "Si", "Si", "Si", "Si", "Si", "Si", "Si", "Si", "Si", "Si", "Si", "Si", "Si", "Si", "Si", "Si", "Si", "Si", "Si", "Si", "Si", "Si", "Si", "Si", "Si", "Si", "Si", "Si", "Si", "Si", "Si", "Si", "Si", "Si", "Si", "Si", "Si", "Si", "Si", "Si", "Si", "Si", "Si", "Si", "Si", "Ta", "Si", "Si", "Si", "Si", "Si", "Si", "Si", "Si", "Si", "Sn", "Sn", "Sn", "Sn", "Ta", "Ta", "Ta", "Ta", "Ta", "Ta", "Ta", "Ta", "Sn", "Sn", "Sn", "Sn", "Sn", "Sn", "Sn", "Sn", "Sn", "Sn", "Sn", "Sn", "Sn", "Sn", "Sn", "Sn", "Ta", "Ta", "Ta", "Ta", "Ta", "Ta", "Ta", "Ta", "Sn", "Sn", "Sn", "Sn", "Sn", "Sn", "Sn", "Sn", "Sn", "Sn", "Sn", "Sn", "Sn", "Sn", "Sn", "Sn", "Ta", "Ta", "Ta", "Ta", "Ta", "Ta", "Ta", "Ta", "Sn", "Sn", "Sn", "Sn", "Sn", "Sn", "Sn", "Sn", "Sn", "Sn", "Sn", "Sn", "Sn", "Sn", "Sn", "Sn"], "cartesian_positions_angstrom": [[-1.496, 0.636, -16.273], [-6.24, 3.362, -16.282], [-6.233, 0.642, -16.275], [-15.879, 3.434, -16.157], [-11.058, 0.728, -16.156], [-1.485, 3.358, -16.227], [-11.061, 3.439, -16.142], [-15.884, 0.717, -16.111], [-8.65, 4.735, -15.522], [-18.297, 4.744, -15.502], [-3.868, 2.0, -15.518], [-13.466, 2.166, -15.029], [-17.003, 1.973, -13.814], [-9.973, 1.996, -13.819], [-7.064, 1.958, -13.846], [-14.915, 4.941, -13.754], [-0.675, 1.932, -13.814], [-11.97, 4.924, -13.76], [-1.95, 4.746, -13.673], [-5.783, 4.762, -13.69], [-3.842, 3.918, -11.714], [-13.465, 2.569, -11.682], [-0.108, 4.163, -11.547], [-7.587, 4.152, -11.552], [-5.849, 2.58, -11.514], [-1.837, 2.585, -11.483], [-17.288, 2.915, -11.446], [-9.643, 2.907, -11.441], [-15.274, 4.067, -11.364], [-11.654, 4.064, -11.359], [-3.849, 5.294, -9.726], [-17.319, 1.398, -9.631], [-9.611, 1.393, -9.627], [-19.221, 0.015, -9.607], [-7.705, 0.015, -9.616], [-13.465, 1.441, -9.614], [-1.961, 1.249, -9.589], [-5.733, 1.255, -9.605], [-15.356, 0.09, -9.565], [-11.575, 0.088, -9.561], [-5.764, 2.682, -7.715], [-1.935, 2.683, -7.708], [-3.85, 4.035, -7.732], [-0.005, 4.06, -7.706], [-7.692, 4.06, -7.712], [-17.305, 2.731, -7.69], [-9.624, 2.731, -7.69], [-15.4, 4.122, -7.677], [-11.53, 4.12, -7.674], [-13.466, 2.784, -7.691], [-13.463, 1.384, -5.782], [-9.61, 1.36, -5.772], [-5.77, 1.35, -5.773], [-1.926, 1.35, -5.771], [-17.318, 1.361, -5.772], [-11.54, 0.019, -5.753], [-7.689, -0.013, -5.78], [-3.848, -0.018, -5.798], [-0.007, -0.012, -5.777], [-15.387, 0.02, -5.753], [-11.539, 4.08, -3.846], [-7.693, 4.08, -3.846], [-3.846, 4.08, -3.846], [0.0, 4.08, -3.846], [-15.386, 4.08, -3.846], [-9.616, 2.72, -3.846], [-5.77, 2.72, -3.846], [-1.923, 2.72, -3.846], [-17.309, 2.72, -3.846], [-13.462, 2.72, -3.846], [-9.616, 1.36, -1.923], [-5.77, 1.36, -1.923], [-1.923, 1.36, -1.923], [-17.309, 1.36, -1.923], [-13.462, 1.36, -1.923], [-7.693, 0.0, -1.923], [-3.846, 0.0, -1.923], [-19.232, 0.0, -1.923], [-15.386, 0.0, -1.923], [-11.539, 0.0, -1.923], [-7.693, 4.08, 0.0], [-3.846, 4.08, 0.0], [0.0, 4.08, 0.0], [-15.386, 4.08, 0.0], [-11.539, 4.08, 0.0], [-5.77, 2.72, 0.0], [-1.923, 2.72, 0.0], [-17.309, 2.72, 0.0], [-13.462, 2.72, 0.0], [-9.616, 2.72, 0.0], [-5.77, 1.36, 1.923], [-1.923, 1.36, 1.923], [-17.309, 1.36, 1.923], [-13.462, 1.36, 1.923], [-9.616, 1.36, 1.923], [-3.846, 0.0, 1.923], [-19.232, 0.0, 1.923], [-15.386, 0.0, 1.923], [-11.539, 0.0, 1.923], [-7.693, 0.0, 1.923], [-3.846, 4.08, 3.846], [0.0, 4.08, 3.846], [-15.386, 4.08, 3.846], [-11.539, 4.08, 3.846], [-7.693, 4.08, 3.846], [-1.923, 2.72, 3.846], [-17.309, 2.72, 3.846], [-13.462, 2.72, 3.846], [-9.616, 2.72, 3.846], [-5.77, 2.72, 3.846], [-1.917, 1.369, 5.782], [-17.33, 1.366, 5.768], [-13.469, 1.347, 5.732], [-9.61, 1.341, 5.741], [-5.741, 1.354, 5.783], [-0.008, -0.017, 5.804], [-15.406, 0.018, 5.766], [-11.539, 0.005, 5.749], [-7.671, -0.007, 5.774], [-3.824, -0.016, 5.813], [-13.481, 2.779, 7.576], [-9.634, 2.715, 7.642], [-5.741, 2.703, 7.726], [-15.397, 4.086, 7.672], [-7.692, 4.044, 7.687], [-17.293, 2.722, 7.692], [-11.548, 4.098, 7.669], [-3.818, 4.081, 7.791], [-0.002, 4.065, 7.756], [-1.903, 2.658, 7.762], [-13.552, 1.402, 9.428], [-5.768, 1.294, 9.644], [-9.641, 1.329, 9.542], [-17.216, 1.322, 9.569], [-11.648, 0.083, 9.552], [-7.708, -0.044, 9.614], [-15.339, 5.348, 9.644], [-1.933, 1.323, 9.737], [-19.134, 5.406, 9.711], [-3.804, 5.169, 9.961], [-3.836, 2.408, 11.192], [-9.808, 3.157, 10.98], [-11.763, 4.233, 11.477], [-13.518, 2.348, 11.538], [-7.849, 4.204, 11.616], [-1.966, 4.108, 11.625], [-6.652, 2.104, 11.754], [-17.008, 2.256, 11.709], [-18.246, 4.392, 11.721], [-2.767, 0.735, 12.679], [-15.137, 4.727, 12.311], [-5.238, 4.398, 12.887], [-0.311, 2.043, 13.072], [-10.224, 1.52, 13.017], [-10.01, 4.29, 13.5], [-15.06, 1.982, 13.548], [-5.162, 1.671, 13.832], [-7.613, 0.362, 13.719], [-17.399, 0.516, 13.731], [-12.569, 3.185, 13.736], [-0.649, 4.695, 13.803], [-2.892, 3.128, 13.924], [-12.685, 0.43, 14.535], [-7.598, 3.082, 14.735], [-17.348, 3.283, 14.837], [-2.937, 0.389, 15.258], [-9.238, 0.347, 16.164], [-4.514, 3.123, 16.348], [-18.909, 0.506, 16.318], [-14.148, 3.233, 16.141], [-10.942, 3.135, 16.142], [-6.104, 0.363, 16.291], [-1.313, 3.177, 16.363], [-15.748, 0.501, 16.148], [-12.528, 0.427, 17.724], [-7.708, 3.135, 17.765], [-2.903, 0.439, 18.106], [-17.355, 3.19, 17.791], [-10.125, 1.776, 18.567], [-5.331, 4.49, 18.747], [-0.486, 1.824, 18.771], [-14.931, 4.546, 18.605], [-10.124, 4.491, 18.671], [-5.336, 1.772, 18.822], [-0.488, 4.54, 18.839], [-14.928, 1.826, 18.68], [-12.522, 3.153, 19.52], [-7.754, 0.412, 19.605], [-2.915, 3.157, 19.727], [-17.298, 0.461, 19.623], [-10.947, 0.427, 21.096], [-6.136, 3.136, 21.212], [-1.288, 0.426, 21.271], [-15.744, 3.171, 21.142], [-9.309, 3.148, 21.119], [-4.516, 0.447, 21.251], [-18.898, 3.174, 21.236], [-14.127, 0.46, 21.116], [-7.724, 0.418, 22.701], [-2.901, 3.161, 22.796], [-17.329, 0.447, 22.748], [-12.533, 3.155, 22.654], [-7.719, 3.137, 23.572], [-2.9, 0.442, 23.652], [-17.327, 3.165, 23.616], [-12.532, 0.436, 23.512], [-10.129, 1.788, 23.631], [-5.314, 4.511, 23.711], [-0.491, 1.804, 23.743], [-14.929, 4.519, 23.653], [-10.129, 4.507, 24.489], [-5.32, 1.792, 24.603], [-0.489, 4.527, 24.647], [-14.921, 1.8, 24.551], [-6.927, 4.508, 26.065], [-2.045, 1.81, 26.183], [-16.538, 4.545, 26.112], [-11.745, 1.798, 26.017], [-8.521, 1.761, 26.047], [-3.684, 4.508, 26.136], [-18.148, 1.819, 26.162], [-13.332, 4.504, 26.032], [-10.117, 4.471, 27.616], [-5.308, 1.788, 27.606], [-0.497, 4.568, 27.711], [-14.926, 1.787, 27.578]]}}, {"contact_face": "(010)", "contact_strains_percent": [2.1, -6.2], "area_angstrom2": 104.6, "formula": "Si130Sn48Ta24", "electron_barrier_eV": 0.45, "hole_barrier_eV": 0.67, "interface_energy_J_per_m2": 0.92, "k_mesh": [4, 2, 1], "largest_force_eV_per_angstrom": 0.06, "relaxation_settled": true, "thickest_mixed_layer_angstrom": 0.0, "contact_atoms": 72, "contact_atoms_over_3.6_angstrom_from_the_semiconductors": 48, "structure_from_the_learned_potential": {"lattice_angstrom": [[-7.693, 5.44, 0.0], [-3.846, -10.879, 0.0], [2.847, -0.013, 39.994]], "species": ["Sn", "Sn", "Sn", "Sn", "Ta", "Ta", "Ta", "Ta", "Sn", "Sn", "Sn", "Sn", "Sn", "Sn", "Sn", "Sn", "Ta", "Ta", "Ta", "Ta", "Sn", "Sn", "Si", "Si", "Si", "Si", "Si", "Si", "Si", "Si", "Si", "Si", "Si", "Si", "Si", "Si", "Si", "Si", "Si", "Si", "Si", "Si", "Si", "Si", "Si", "Si", "Si", "Si", "Si", "Si", "Si", "Si", "Si", "Si", "Si", "Si", "Si", "Si", "Si", "Si", "Si", "Si", "Si", "Si", "Si", "Si", "Si", "Si", "Si", "Si", "Si", "Si", "Si", "Si", "Si", "Si", "Si", "Si", "Si", "Si", "Si", "Si", "Si", "Si", "Si", "Si", "Si", "Si", "Si", "Si", "Si", "Si", "Si", "Si", "Si", "Si", "Si", "Si", "Si", "Si", "Si", "Si", "Si", "Si", "Si", "Si", "Si", "Si", "Si", "Si", "Si", "Si", "Si", "Si", "Si", "Si", "Si", "Si", "Si", "Si", "Si", "Si", "Si", "Si", "Si", "Si", "Si", "Si", "Si", "Si", "Si", "Si", "Si", "Si", "Si", "Si", "Si", "Si", "Si", "Si", "Si", "Si", "Si", "Si", "Si", "Si", "Si", "Si", "Si", "Si", "Si", "Si", "Sn", "Sn", "Ta", "Ta", "Ta", "Ta", "Sn", "Sn", "Sn", "Sn", "Sn", "Sn", "Sn", "Sn", "Ta", "Ta", "Ta", "Ta", "Sn", "Sn", "Sn", "Sn", "Sn", "Sn", "Sn", "Sn", "Sn", "Sn", "Sn", "Sn", "Ta", "Ta", "Ta", "Ta", "Sn", "Sn", "Sn", "Sn", "Ta", "Ta", "Ta", "Ta", "Sn", "Sn", "Sn", "Sn", "Sn", "Sn", "Sn", "Sn"], "cartesian_positions_angstrom": [[-6.265, 0.242, -16.276], [-8.174, -5.202, -16.271], [-11.026, -4.295, -16.27], [-9.115, 1.152, -16.268], [-4.51, 2.709, -16.274], [-1.231, -1.327, -16.274], [-3.151, -6.778, -16.196], [-6.439, -2.715, -16.198], [-3.84, -2.029, -15.492], [-5.747, -7.465, -15.488], [-6.714, 3.415, -14.683], [-8.64, -2.033, -14.565], [-6.231, -4.462, -13.771], [-3.361, -5.027, -13.765], [-4.403, 1.033, -13.759], [-1.345, 0.351, -13.75], [-7.922, -6.966, -13.658], [-1.667, -2.531, -13.663], [-5.99, -1.362, -13.633], [-3.6, -8.138, -13.633], [-7.633, 0.787, -13.144], [-9.64, -4.838, -13.139], [-3.854, -1.453, -11.847], [-5.734, -8.056, -11.844], [-5.684, 2.801, -11.627], [-7.76, 4.024, -11.628], [-5.789, -2.871, -11.534], [-3.796, -6.634, -11.534], [-9.624, -2.661, -11.429], [-7.65, -1.398, -11.432], [-7.606, -6.668, -11.249], [-1.983, -2.839, -11.254], [-3.797, -0.055, -9.845], [-5.804, -9.449, -9.842], [-5.672, 1.372, -9.726], [-0.082, 0.006, -9.723], [-9.692, -4.072, -9.568], [-7.597, 0.007, -9.567], [-5.751, -4.057, -9.539], [-3.849, -5.448, -9.539], [-7.708, -5.322, -9.422], [-1.891, -4.184, -9.426], [-3.807, -1.302, -7.783], [-5.796, -8.204, -7.78], [-5.758, 2.717, -7.759], [-7.693, 4.094, -7.759], [-9.62, -2.714, -7.656], [-7.675, -1.356, -7.658], [-5.724, -2.659, -7.663], [-3.878, -6.85, -7.664], [-1.918, -2.7, -7.63], [-7.686, -6.81, -7.629], [-5.754, -4.069, -5.769], [-5.767, 1.376, -5.797], [-1.927, -4.085, -5.742], [-5.766, -9.522, -5.804], [-9.614, -4.09, -5.753], [-3.843, 0.007, -5.802], [-7.682, -5.429, -5.74], [0.004, -0.011, -5.794], [-3.854, -5.445, -5.767], [-7.688, 0.015, -5.752], [-3.846, -1.36, -3.846], [-7.693, -6.8, -3.846], [-7.693, 4.08, -3.846], [-3.846, -6.8, -3.846], [-7.693, -1.36, -3.846], [-5.77, -8.159, -3.846], [-5.77, -2.72, -3.846], [-9.616, -2.72, -3.846], [-1.923, -2.72, -3.846], [-5.77, 2.72, -3.846], [-5.77, -9.519, -1.923], [-5.77, -4.08, -1.923], [-9.616, -4.08, -1.923], [-1.923, -4.08, -1.923], [-5.77, 1.36, -1.923], [-3.846, -5.44, -1.923], [-3.846, 0.0, -1.923], [-7.693, 0.0, -1.923], [0.0, 0.0, -1.923], [-7.693, -5.44, -1.923], [-3.846, -6.8, 0.0], [-3.846, -1.36, 0.0], [-7.693, -1.36, 0.0], [-7.693, 4.08, 0.0], [-7.693, -6.8, 0.0], [-1.923, -2.72, 0.0], [-5.77, -8.159, 0.0], [-5.77, 2.72, 0.0], [-9.616, -2.72, 0.0], [-5.77, -2.72, 0.0], [-1.923, -4.08, 1.923], [-5.77, -9.519, 1.923], [-5.77, 1.36, 1.923], [-9.616, -4.08, 1.923], [-5.77, -4.08, 1.923], [0.0, 0.0, 1.923], [-3.846, -5.44, 1.923], [-7.693, -5.44, 1.923], [-7.693, 0.0, 1.923], [-3.846, 0.0, 1.923], [-7.693, 4.08, 3.846], [-3.846, -6.8, 3.846], [-7.693, -6.8, 3.846], [-7.693, -1.36, 3.846], [-3.846, -1.36, 3.846], [-9.616, -2.72, 3.846], [-1.923, -2.72, 3.846], [-5.77, -2.72, 3.846], [-5.77, 2.72, 3.846], [-5.77, -8.159, 3.846], [-9.62, -4.068, 5.795], [-1.928, -4.094, 5.752], [-5.774, -4.087, 5.801], [-5.761, 1.365, 5.767], [-5.781, -9.53, 5.739], [-7.688, 0.005, 5.742], [-0.002, 0.01, 5.752], [-3.861, -0.011, 5.769], [-7.697, -5.438, 5.803], [-3.85, -5.456, 5.796], [-7.698, -1.38, 7.629], [-5.778, -8.15, 7.628], [-3.892, -1.42, 7.664], [-5.737, 2.771, 7.663], [-7.687, 4.073, 7.654], [-1.941, -2.723, 7.657], [-3.859, -6.798, 7.756], [-9.616, -2.734, 7.76], [-7.667, -6.752, 7.782], [-5.809, -2.777, 7.78], [-1.908, 1.238, 9.418], [-7.726, 0.105, 9.423], [-3.868, -0.02, 9.539], [-5.77, 1.37, 9.538], [-11.462, -5.449, 9.565], [-2.018, -4.087, 9.565], [-3.945, -5.452, 9.72], [-9.535, -4.083, 9.724], [-5.82, -4.029, 9.837], [-7.662, -5.51, 9.846], [-7.63, -1.249, 11.245], [-5.852, -8.296, 11.245], [-7.679, 4.02, 11.428], [-1.959, -2.681, 11.43], [-3.821, -1.214, 11.526], [-5.814, 2.555, 11.531], [-3.94, -6.877, 11.623], [-9.552, -2.657, 11.623], [-5.756, -2.63, 11.828], [-7.723, -6.912, 11.842], [-3.824, -10.109, 13.142], [-1.989, -4.854, 13.14], [-3.64, -2.71, 13.63], [-6.019, 4.067, 13.632], [-7.954, -1.534, 13.659], [-5.551, -7.987, 13.657], [-5.226, -5.102, 13.742], [-8.286, -4.412, 13.749], [-3.398, 0.393, 13.758], [-6.266, 0.97, 13.764], [-0.983, -2.037, 14.561], [-2.906, -7.478, 14.678], [-5.78, -2.045, 15.491], [-7.718, -7.487, 15.492], [-6.472, 2.713, 16.188], [-3.187, -1.351, 16.189], [-8.391, -2.736, 16.264], [-5.115, -6.778, 16.264], [-5.301, -9.74, 16.264], [-3.367, -4.307, 16.267], [-8.204, 0.224, 16.268], [-10.137, -5.208, 16.27], [-4.832, 0.678, 16.995], [-6.753, -4.76, 17.007], [-0.984, -2.045, 17.936], [-2.906, -7.476, 17.985], [-4.346, -2.468, 18.737], [-6.275, -7.917, 18.752], [-9.166, -7.046, 18.734], [-7.234, -1.599, 18.76], [-2.671, -0.011, 18.738], [-4.591, -5.433, 18.757], [-6.992, 1.363, 18.746], [-8.913, -4.077, 18.753], [-1.942, -4.748, 19.458], [-3.87, -10.206, 19.442], [-4.829, 0.662, 20.536], [-6.748, -4.758, 20.552], [-7.474, -0.001, 21.24], [-9.398, -5.441, 21.232], [-4.108, -4.066, 21.246], [-2.188, 1.354, 21.227], [-2.431, -1.609, 21.249], [-4.348, -7.038, 21.236], [-7.232, 2.963, 21.23], [-9.146, -2.47, 21.256], [-5.793, -2.035, 22.054], [-7.716, -7.484, 22.004], [-1.948, -4.762, 22.989], [-3.871, -10.203, 22.974]]}, "structure_relaxed_in_r2scan": {"lattice_angstrom": [[-7.693, 5.44, 0.0], [-3.846, -10.879, 0.0], [2.859, -0.008, 40.035]], "species": ["Sn", "Sn", "Sn", "Sn", "Ta", "Ta", "Ta", "Ta", "Sn", "Sn", "Sn", "Sn", "Sn", "Sn", "Sn", "Sn", "Ta", "Ta", "Ta", "Ta", "Sn", "Sn", "Si", "Si", "Si", "Si", "Si", "Si", "Si", "Si", "Si", "Si", "Si", "Si", "Si", "Si", "Si", "Si", "Si", "Si", "Si", "Si", "Si", "Si", "Si", "Si", "Si", "Si", "Si", "Si", "Si", "Si", "Si", "Si", "Si", "Si", "Si", "Si", "Si", "Si", "Si", "Si", "Si", "Si", "Si", "Si", "Si", "Si", "Si", "Si", "Si", "Si", "Si", "Si", "Si", "Si", "Si", "Si", "Si", "Si", "Si", "Si", "Si", "Si", "Si", "Si", "Si", "Si", "Si", "Si", "Si", "Si", "Si", "Si", "Si", "Si", "Si", "Si", "Si", "Si", "Si", "Si", "Si", "Si", "Si", "Si", "Si", "Si", "Si", "Si", "Si", "Si", "Si", "Si", "Si", "Si", "Si", "Si", "Si", "Si", "Si", "Si", "Si", "Si", "Si", "Si", "Si", "Si", "Si", "Si", "Si", "Si", "Si", "Si", "Si", "Si", "Si", "Si", "Si", "Si", "Si", "Si", "Si", "Si", "Si", "Si", "Si", "Si", "Si", "Si", "Si", "Si", "Sn", "Sn", "Ta", "Ta", "Ta", "Ta", "Sn", "Sn", "Sn", "Sn", "Sn", "Sn", "Sn", "Sn", "Ta", "Ta", "Ta", "Ta", "Sn", "Sn", "Sn", "Sn", "Sn", "Sn", "Sn", "Sn", "Sn", "Sn", "Sn", "Sn", "Ta", "Ta", "Ta", "Ta", "Sn", "Sn", "Sn", "Sn", "Ta", "Ta", "Ta", "Ta", "Sn", "Sn", "Sn", "Sn", "Sn", "Sn", "Sn", "Sn"], "cartesian_positions_angstrom": [[-6.286, 0.242, -16.362], [-8.192, -5.19, -16.3], [-11.014, -4.308, -16.363], [-9.099, 1.121, -16.294], [-4.536, 2.726, -16.242], [-1.224, -1.355, -16.244], [-3.155, -6.805, -16.211], [-6.447, -2.7, -16.214], [-3.842, -2.023, -15.498], [-5.761, -7.491, -15.5], [-6.726, 3.402, -14.625], [-8.647, -2.034, -14.583], [-6.23, -4.44, -13.796], [-3.373, -5.071, -13.791], [-4.557, 1.04, -13.78], [-1.197, 0.326, -13.777], [-7.91, -6.997, -13.634], [-1.694, -2.515, -13.634], [-6.032, -1.382, -13.667], [-3.572, -8.132, -13.669], [-7.756, 0.702, -13.152], [-9.536, -4.772, -13.154], [-3.834, -1.456, -11.843], [-5.77, -8.06, -11.845], [-5.677, 2.831, -11.595], [-7.773, 3.971, -11.592], [-5.774, -2.836, -11.522], [-3.83, -6.674, -11.524], [-9.634, -2.679, -11.415], [-7.664, -1.393, -11.415], [-7.611, -6.677, -11.202], [-1.994, -2.84, -11.203], [-3.795, -0.064, -9.855], [-5.809, -9.45, -9.856], [-5.675, 1.361, -9.729], [-0.085, 0.002, -9.727], [-9.708, -4.058, -9.549], [-7.593, -0.018, -9.547], [-5.758, -4.063, -9.547], [-3.852, -5.453, -9.546], [-7.727, -5.304, -9.409], [-1.882, -4.214, -9.41], [-3.808, -1.305, -7.787], [-5.802, -8.215, -7.786], [-5.76, 2.711, -7.764], [-7.694, 4.089, -7.764], [-9.629, -2.711, -7.638], [-7.675, -1.367, -7.638], [-5.721, -2.666, -7.666], [-3.89, -6.852, -7.666], [-1.919, -2.704, -7.634], [-7.69, -6.814, -7.632], [-5.757, -4.072, -5.77], [-5.766, 1.377, -5.798], [-1.928, -4.085, -5.744], [-5.768, -9.522, -5.804], [-9.62, -4.092, -5.747], [-3.844, 0.004, -5.805], [-7.685, -5.433, -5.744], [0.001, -0.018, -5.799], [-3.855, -5.447, -5.77], [-7.685, 0.013, -5.747], [-3.846, -1.36, -3.846], [-7.693, -6.8, -3.846], [-7.693, 4.08, -3.846], [-3.846, -6.8, -3.846], [-7.693, -1.36, -3.846], [-5.77, -8.159, -3.846], [-5.77, -2.72, -3.846], [-9.616, -2.72, -3.846], [-1.923, -2.72, -3.846], [-5.77, 2.72, -3.846], [-5.77, -9.519, -1.923], [-5.77, -4.08, -1.923], [-9.616, -4.08, -1.923], [-1.923, -4.08, -1.923], [-5.77, 1.36, -1.923], [-3.846, -5.44, -1.923], [-3.846, 0.0, -1.923], [-7.693, 0.0, -1.923], [0.0, 0.0, -1.923], [-7.693, -5.44, -1.923], [-3.846, -6.8, 0.0], [-3.846, -1.36, 0.0], [-7.693, -1.36, 0.0], [-7.693, 4.08, 0.0], [-7.693, -6.8, 0.0], [-1.923, -2.72, 0.0], [-5.77, -8.159, 0.0], [-5.77, 2.72, 0.0], [-9.616, -2.72, 0.0], [-5.77, -2.72, 0.0], [-1.923, -4.08, 1.923], [-5.77, -9.519, 1.923], [-5.77, 1.36, 1.923], [-9.616, -4.08, 1.923], [-5.77, -4.08, 1.923], [0.0, 0.0, 1.923], [-3.846, -5.44, 1.923], [-7.693, -5.44, 1.923], [-7.693, 0.0, 1.923], [-3.846, 0.0, 1.923], [-7.693, 4.08, 3.846], [-3.846, -6.8, 3.846], [-7.693, -6.8, 3.846], [-7.693, -1.36, 3.846], [-3.846, -1.36, 3.846], [-9.616, -2.72, 3.846], [-1.923, -2.72, 3.846], [-5.77, -2.72, 3.846], [-5.77, 2.72, 3.846], [-5.77, -8.159, 3.846], [-9.617, -4.064, 5.796], [-1.931, -4.094, 5.745], [-5.772, -4.085, 5.802], [-5.762, 1.366, 5.768], [-5.779, -9.527, 5.741], [-7.69, 0.004, 5.744], [0.003, 0.012, 5.746], [-3.861, -0.008, 5.769], [-7.694, -5.438, 5.804], [-3.85, -5.458, 5.798], [-7.698, -1.378, 7.631], [-5.773, -8.147, 7.63], [-3.898, -1.416, 7.664], [-5.728, 2.771, 7.664], [-7.683, 4.069, 7.636], [-1.943, -2.714, 7.635], [-3.855, -6.794, 7.76], [-9.615, -2.733, 7.762], [-7.662, -6.748, 7.784], [-5.81, -2.779, 7.784], [-1.892, 1.222, 9.406], [-7.737, 0.133, 9.406], [-3.861, -0.018, 9.543], [-5.767, 1.372, 9.542], [-11.451, -5.462, 9.545], [-2.026, -4.064, 9.543], [-3.944, -5.443, 9.723], [-9.534, -4.083, 9.726], [-5.822, -4.017, 9.852], [-7.655, -5.509, 9.852], [-7.628, -1.241, 11.197], [-5.858, -8.282, 11.197], [-7.679, 4.037, 11.41], [-1.955, -2.688, 11.409], [-3.845, -1.244, 11.517], [-5.789, 2.595, 11.518], [-3.946, -6.911, 11.589], [-9.541, -2.608, 11.588], [-5.786, -2.623, 11.838], [-7.696, -6.897, 11.842], [-3.933, -10.186, 13.149], [-1.863, -4.778, 13.145], [-3.591, -2.695, 13.664], [-6.05, 4.054, 13.661], [-7.928, -1.562, 13.628], [-5.559, -7.963, 13.63], [-5.057, -5.124, 13.766], [-8.43, -4.4, 13.769], [-3.395, 0.362, 13.789], [-6.25, 0.995, 13.783], [-0.975, -2.044, 14.577], [-2.897, -7.48, 14.618], [-5.78, -2.055, 15.491], [-7.709, -7.465, 15.492], [-6.468, 2.727, 16.202], [-3.177, -1.378, 16.207], [-8.398, -2.72, 16.234], [-5.088, -6.799, 16.233], [-5.278, -9.766, 16.29], [-3.337, -4.319, 16.354], [-8.217, 0.243, 16.287], [-10.149, -5.208, 16.355], [-4.819, 0.679, 17.017], [-6.747, -4.762, 17.008], [-0.972, -2.042, 17.957], [-2.905, -7.485, 17.987], [-4.364, -2.478, 18.74], [-6.289, -7.93, 18.745], [-9.126, -7.045, 18.727], [-7.211, -1.596, 18.758], [-2.664, -0.012, 18.767], [-4.597, -5.443, 18.779], [-6.984, 1.361, 18.769], [-8.898, -4.08, 18.776], [-1.94, -4.76, 19.475], [-3.863, -10.206, 19.471], [-4.825, 0.675, 20.552], [-6.748, -4.756, 20.558], [-7.473, -0.007, 21.257], [-9.404, -5.444, 21.25], [-4.101, -4.071, 21.258], [-2.169, 1.361, 21.246], [-2.402, -1.604, 21.286], [-4.322, -7.033, 21.279], [-7.246, 2.951, 21.268], [-9.178, -2.479, 21.3], [-5.792, -2.042, 22.07], [-7.707, -7.48, 22.04], [-1.944, -4.761, 23.008], [-3.867, -10.202, 23.015]]}}, {"contact_face": "(011)", "contact_strains_percent": [6.8, -4.1], "area_angstrom2": 62.8, "formula": "Si78Sn24Ta12", "electron_barrier_eV": 0.51, "hole_barrier_eV": 0.61, "interface_energy_J_per_m2": 0.91, "k_mesh": [6, 2, 1], "largest_force_eV_per_angstrom": 0.095, "relaxation_settled": true, "thickest_mixed_layer_angstrom": 0.0, "contact_atoms": 36, "contact_atoms_over_3.6_angstrom_from_the_semiconductors": 24, "structure_from_the_learned_potential": {"lattice_angstrom": [[0.0, 5.44, 0.0], [-11.539, 0.0, 0.0], [-4.003, -2.749, 38.28]], "species": ["Sn", "Sn", "Ta", "Ta", "Sn", "Sn", "Sn", "Sn", "Ta", "Ta", "Sn", "Sn", "Si", "Si", "Si", "Si", "Si", "Si", "Si", "Si", "Si", "Si", "Si", "Si", "Si", "Si", "Si", "Si", "Si", "Si", "Si", "Si", "Si", "Si", "Si", "Si", "Si", "Si", "Si", "Si", "Si", "Si", "Si", "Si", "Si", "Si", "Si", "Si", "Si", "Si", "Si", "Si", "Si", "Si", "Si", "Si", "Si", "Si", "Si", "Si", "Si", "Si", "Si", "Si", "Si", "Si", "Si", "Si", "Si", "Si", "Si", "Si", "Si", "Si", "Si", "Si", "Si", "Si", "Si", "Si", "Si", "Si", "Si", "Si", "Si", "Si", "Si", "Si", "Si", "Si", "Sn", "Sn", "Ta", "Ta", "Sn", "Sn", "Sn", "Sn", "Ta", "Ta", "Sn", "Sn", "Sn", "Sn", "Ta", "Ta", "Sn", "Sn", "Sn", "Sn", "Ta", "Ta", "Sn", "Sn"], "cartesian_positions_angstrom": [[-9.76, 2.743, -16.361], [-3.997, 4.081, -16.362], [-10.656, -0.002, -15.907], [-4.881, 1.386, -15.903], [-1.73, 1.465, -15.53], [-7.498, 5.357, -15.529], [-6.78, 2.659, -14.172], [-1.007, 4.164, -14.171], [-9.439, 4.059, -13.647], [-3.672, 2.767, -13.649], [-9.755, 1.312, -13.508], [-3.972, 0.08, -13.499], [-7.672, 4.21, -11.631], [-1.908, 2.609, -11.63], [-5.741, 2.744, -11.593], [-11.514, 4.074, -11.592], [-9.563, 2.816, -11.308], [-3.795, 4.008, -11.305], [-5.779, 1.38, -9.661], [-0.01, 5.438, -9.66], [-1.912, 1.375, -9.634], [-7.682, 5.442, -9.634], [-9.612, 1.314, -9.556], [-3.842, 0.064, -9.549], [-5.766, 2.722, -7.711], [-11.533, 4.088, -7.716], [-1.912, 2.727, -7.7], [-7.682, 4.085, -7.704], [-9.611, 2.729, -7.673], [-3.841, 4.079, -7.673], [-1.918, 1.363, -5.774], [-9.613, 1.357, -5.762], [-5.766, 1.362, -5.778], [0.001, 0.0, -5.777], [-7.688, 0.0, -5.773], [-3.843, 0.005, -5.759], [0.0, 4.08, -3.846], [-7.693, 4.08, -3.846], [-3.846, 4.08, -3.846], [-9.616, 2.72, -3.846], [-5.77, 2.72, -3.846], [-1.923, 2.72, -3.846], [-9.616, 1.36, -1.923], [-5.77, 1.36, -1.923], [-1.923, 1.36, -1.923], [-7.693, 0.0, -1.923], [-3.846, 0.0, -1.923], [0.0, 0.0, -1.923], [-7.693, 4.08, 0.0], [-3.846, 4.08, 0.0], [0.0, 4.08, 0.0], [-5.77, 2.72, 0.0], [-1.923, 2.72, 0.0], [-9.616, 2.72, 0.0], [-5.77, 1.36, 1.923], [-1.923, 1.36, 1.923], [-9.616, 1.36, 1.923], [-3.846, 0.0, 1.923], [0.0, 0.0, 1.923], [-7.693, 0.0, 1.923], [-3.846, 4.08, 3.846], [0.0, 4.08, 3.846], [-7.693, 4.08, 3.846], [-1.923, 2.72, 3.846], [-9.616, 2.72, 3.846], [-5.77, 2.72, 3.846], [-1.926, 1.353, 5.76], [-9.62, 1.359, 5.772], [-5.772, 1.358, 5.777], [-0.002, -0.003, 5.778], [-7.697, 0.001, 5.761], [-3.853, -0.003, 5.774], [-7.696, 4.069, 7.672], [-1.929, 2.721, 7.673], [-3.856, 4.075, 7.702], [-11.544, 4.078, 7.713], [-9.627, 2.717, 7.701], [-5.774, 2.713, 7.713], [-7.698, 0.046, 9.552], [-1.928, 1.299, 9.55], [-3.857, 5.429, 9.634], [-9.628, 1.357, 9.63], [-11.532, 5.422, 9.66], [-5.761, 1.363, 9.659], [-1.974, 2.798, 11.304], [-7.745, 3.984, 11.306], [-0.023, 4.05, 11.587], [-5.792, 2.729, 11.589], [-3.863, 4.196, 11.63], [-9.635, 2.583, 11.627], [-1.802, 1.286, 13.502], [-7.582, 0.06, 13.5], [-2.109, 4.032, 13.648], [-7.887, 2.749, 13.646], [-4.763, 2.611, 14.159], [-10.535, 4.154, 14.168], [-4.042, 5.318, 15.53], [-9.806, 1.452, 15.535], [-6.668, 1.36, 15.9], [-0.896, -0.027, 15.902], [-1.781, 2.72, 16.364], [-7.546, 4.055, 16.361], [-10.393, 4.089, 17.641], [-4.618, 2.683, 17.639], [-5.537, 5.418, 18.063], [-11.302, 1.353, 18.068], [-2.422, 5.402, 18.391], [-8.192, 1.366, 18.393], [-1.582, 2.681, 19.891], [-7.346, 4.087, 19.891], [-4.247, 4.074, 20.209], [-10.015, 2.695, 20.212], [-5.156, 1.371, 20.638], [-10.929, 5.401, 20.644]]}, "structure_relaxed_in_r2scan": {"lattice_angstrom": [[0.0, 5.44, 0.0], [-11.539, 0.0, 0.0], [-3.98, -2.744, 38.299]], "species": ["Sn", "Sn", "Ta", "Ta", "Sn", "Sn", "Sn", "Sn", "Ta", "Ta", "Sn", "Sn", "Si", "Si", "Si", "Si", "Si", "Si", "Si", "Si", "Si", "Si", "Si", "Si", "Si", "Si", "Si", "Si", "Si", "Si", "Si", "Si", "Si", "Si", "Si", "Si", "Si", "Si", "Si", "Si", "Si", "Si", "Si", "Si", "Si", "Si", "Si", "Si", "Si", "Si", "Si", "Si", "Si", "Si", "Si", "Si", "Si", "Si", "Si", "Si", "Si", "Si", "Si", "Si", "Si", "Si", "Si", "Si", "Si", "Si", "Si", "Si", "Si", "Si", "Si", "Si", "Si", "Si", "Si", "Si", "Si", "Si", "Si", "Si", "Si", "Si", "Si", "Si", "Si", "Si", "Sn", "Sn", "Ta", "Ta", "Sn", "Sn", "Sn", "Sn", "Ta", "Ta", "Sn", "Sn", "Sn", "Sn", "Ta", "Ta", "Sn", "Sn", "Sn", "Sn", "Ta", "Ta", "Sn", "Sn"], "cartesian_positions_angstrom": [[-9.75, 2.734, -16.391], [-3.98, 4.088, -16.391], [-10.641, -0.018, -15.902], [-4.869, 1.399, -15.902], [-1.756, 1.442, -15.562], [-7.526, 5.381, -15.562], [-6.773, 2.712, -14.204], [-1.004, 4.11, -14.203], [-9.456, 4.035, -13.651], [-3.688, 2.783, -13.651], [-9.826, 1.288, -13.464], [-4.054, 0.09, -13.46], [-7.662, 4.205, -11.635], [-1.893, 2.606, -11.636], [-5.728, 2.752, -11.593], [-11.498, 4.059, -11.594], [-9.528, 2.838, -11.257], [-3.758, 3.972, -11.256], [-5.781, 1.391, -9.664], [-0.011, 5.418, -9.663], [-1.904, 1.374, -9.641], [-7.674, 5.435, -9.639], [-9.614, 1.294, -9.543], [-3.845, 0.077, -9.541], [-5.764, 2.723, -7.714], [-11.534, 4.085, -7.714], [-1.911, 2.725, -7.707], [-7.681, 4.081, -7.707], [-9.612, 2.726, -7.677], [-3.842, 4.081, -7.676], [-1.919, 1.366, -5.778], [-9.613, 1.358, -5.762], [-5.77, 1.365, -5.78], [0.001, -0.001, -5.779], [-7.689, -0.003, -5.776], [-3.844, 0.006, -5.761], [0.0, 4.08, -3.846], [-7.693, 4.08, -3.846], [-3.846, 4.08, -3.846], [-9.616, 2.72, -3.846], [-5.77, 2.72, -3.846], [-1.923, 2.72, -3.846], [-9.616, 1.36, -1.923], [-5.77, 1.36, -1.923], [-1.923, 1.36, -1.923], [-7.693, 0.0, -1.923], [-3.846, 0.0, -1.923], [0.0, 0.0, -1.923], [-7.693, 4.08, 0.0], [-3.846, 4.08, 0.0], [0.0, 4.08, 0.0], [-5.77, 2.72, 0.0], [-1.923, 2.72, 0.0], [-9.616, 2.72, 0.0], [-5.77, 1.36, 1.923], [-1.923, 1.36, 1.923], [-9.616, 1.36, 1.923], [-3.846, 0.0, 1.923], [0.0, 0.0, 1.923], [-7.693, 0.0, 1.923], [-3.846, 4.08, 3.846], [0.0, 4.08, 3.846], [-7.693, 4.08, 3.846], [-1.923, 2.72, 3.846], [-9.616, 2.72, 3.846], [-5.77, 2.72, 3.846], [-1.927, 1.354, 5.76], [-9.621, 1.363, 5.776], [-5.771, 1.362, 5.779], [-0.001, -0.003, 5.779], [-7.696, 0.004, 5.761], [-3.852, -0.006, 5.777], [-7.698, 4.074, 7.674], [-1.929, 2.72, 7.675], [-3.86, 4.074, 7.705], [-11.546, 4.077, 7.711], [-9.629, 2.718, 7.707], [-5.777, 2.716, 7.712], [-7.697, 0.066, 9.54], [-1.927, 1.284, 9.539], [-3.867, 5.426, 9.638], [-9.638, 1.363, 9.637], [-11.531, 5.409, 9.661], [-5.76, 1.381, 9.661], [-2.015, 2.826, 11.254], [-7.783, 3.962, 11.255], [-0.045, 4.046, 11.589], [-5.813, 2.743, 11.589], [-3.88, 4.196, 11.634], [-9.65, 2.594, 11.633], [-1.714, 1.269, 13.454], [-7.483, 0.07, 13.456], [-2.088, 4.017, 13.648], [-7.862, 2.762, 13.649], [-4.77, 2.688, 14.199], [-10.542, 4.086, 14.202], [-4.027, 5.359, 15.555], [-9.795, 1.416, 15.556], [-6.68, 1.377, 15.895], [-0.91, -0.041, 15.895], [-1.803, 2.71, 16.387], [-7.571, 4.066, 16.386], [-10.387, 4.073, 17.614], [-4.616, 2.703, 17.611], [-5.532, 5.431, 18.089], [-11.301, 1.344, 18.089], [-2.416, 5.382, 18.396], [-8.185, 1.392, 18.397], [-1.578, 2.662, 19.896], [-7.348, 4.11, 19.894], [-4.23, 4.064, 20.204], [-10.0, 2.709, 20.204], [-5.149, 1.353, 20.68], [-10.919, 5.42, 20.681]]}}], "notes_on_the_results": {"notes": ["the search could add or remove atoms at the chemical potentials given, as if from a reservoir, and the interface energy includes what that gained; had the two crystals been their only source, with pure elements left over, the same cells would give 0.97 J/m², or less if those elements reacted in turn"]}, "run_times": ["structure search with the learned potential PET-MAD, 5 runs (114 to 226 atoms): 771 to 1,193 s each on 16 vCPUs (AMD EPYC).", "r²SCAN relaxation in our DFT code, 3 runs (114 to 203 atoms): 192 to 808 s each on 16 vCPUs (AMD EPYC, Intel Xeon).", "r²SCAN single point in our DFT code (203 atoms): 332 s on 60 vCPUs (AMD EPYC).", "r²SCAN relaxation in our DFT code (226 atoms): 503 s on 60 vCPUs (Intel Xeon).", "r²SCAN single point in our DFT code (226 atoms): 212 s on 60 vCPUs (Intel Xeon).", "r²SCAN single point in our DFT code, 2 runs (114 to 202 atoms): 77 to 191 s each on 16 vCPUs (AMD EPYC)."]}